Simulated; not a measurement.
{"formula": "CaZn2", "space_group": "P6_3/mmc", "property": "dilute substitutional solute", "of": {"solute": "Mn"}, "method": {"name": "r²SCAN supercell, relaxed in a fixed cell and corrected for its strain", "program": "dft", "known_error": "In pure non-magnetic metals, plain r²SCAN missed 22 measured heats of solution by 0.13 eV on average and up to 0.5, 32 changes of volume by 0.6 Å³ and up to 3.8, with transition metals' the worst, and 18 bindings with a vacancy by 0.07 eV and up to 0.2, and all three heats at saturation were 0.3 to 0.7 eV too high; no compound was checked."}, "notes": ["One atom of Mn took the place of one of Zn or Ca in a supercell of 48 atoms that repeats every 10.4 Å, and the atoms were relaxed in the fixed cell. Each of three unlike sites was calculated.", "An element's sites are numbered in the order in which the structure lists them.", "The remaining notes are on the crystal's structure and ground state.", "A real form can lie above another if it is made at high pressure or temperature. DFT can also misrank two forms, as r²SCAN puts rutile above anatase, and hcp Co above bcc."], "caution": "The crystal's structure or ground state is in some doubt; see the notes after the results.", "values": {"replaces": "Zn", "site": ["Zn", "6h", 0.8351, 0.6702, 0.25], "heat_of_solution_from_its_element_eV": 0.17, "chemical_potential_of_the_replaced_atom_for_that_heat_from_its_element_eV": -0.34, "heat_of_solution_at_saturation_eV": 0.17, "change_of_volume_Å3_per_solute_atom": 3.1, "solute_moment_μB": 4.0}, "structure": {"cell": {"a": 5.534, "c": 8.808}, "sites": [["Ca", "4f", "1/3", "2/3", 0.0577], ["Zn", "2a", 0, 0, 0], ["Zn", "6h", 0.8351, 0.6702, 0.25]], "relaxed_in": "r²SCAN", "starting_structure": "a calculated one from the Materials Project"}, "ground_state": {"method": "r²SCAN", "program": "dft", "energy_above_hull_meV_per_atom": 21, "magnetic_order": "none"}, "notes_on_the_results": {"notes": ["Its heat of solution on Zn2 is 0.17 eV, counted from antiferromagnetic δ-Mn (space group Im-3m, lower in r²SCAN than its usual form). That is for the growth of the host that favours the solute most, with a chemical potential, counted from the element at 0 K, of −0.34 eV for Zn, in equilibrium with solid Ca₂Zn₃ from Alexandria. The heat would be 0.31 eV on Zn1 and 0.59 eV on Ca, in the growth that favours each. So those differences needn't be site preferences. The Mn prefers the site of Zn2 to that of Ca by 0.64 eV where the host is grown poorest in Zn, and the site of Zn2 to that of Ca by 0.31 eV where it is poorest in Ca. None of the compounds of Mn that were calculated would form first in that growth, so the heat at saturation is the same. The higher the heat at saturation, the less dissolves.", "With the Mn on Zn2, relaxing moves the nearest atoms: 6 Zn by under 0.01 Å on average; 6 Ca by 0.02 Å outwards. The Mn ends 0.05 Å off the site, and as nearest neighbours has 6 Zn at 2.70 to 2.81 Å and 6 Ca at 3.21 to 3.26 Å. By the cell's stress and the host's bulk modulus, each atom of Mn would swell the crystal by 3.1 Å³, or 16% of a mean atom's volume. The Mn has a moment of 4.01 μB. A real solute's may fluctuate or be screened, which this calculation can't show, and its size and heat depend on it. The cell has a net moment of 4.00 μB, along the solute's.", "On Zn1 the Mn would change the volume by +4.1 Å³, has a moment of 3.92 μB, and has 6 Zn at 2.71 Å and 6 Ca at 3.25 Å. On Ca it would change the volume by −14.9 Å³, has a moment of 4.43 μB, and has 12 Zn at 3.08 to 3.20 Å and 4 Ca at 3.26 Å.", "No site between the atoms was calculated. Each cell was relaxed again after the Mn had been pushed 0.3 Å off its place, so that no symmetry could hold it. That gained no more than 0.02 eV. A lower form may still have been missed. Zero-point motion and the entropy of vibrations are left out.", "The remaining notes are on the crystal's structure and ground state.", "The crystal lies 21 meV per atom above another structure of this formula, one from the Materials Project in space group Imma."]}, "run_times": {"this_property": ["Choice of a supercell: 3 s on 16 vCPUs (AMD EPYC).", "r²SCAN single point, 3 runs (12 atoms, 756 k-points): 38 to 68 s each on 4 vCPUs, summing to 2.9 min.", "r²SCAN single point, 6 runs (48 atoms, spin-polarised): from 21 s (16 k-points) to 12 min (189 k-points) on 16 vCPUs, summing to 20 min.", "r²SCAN relaxation in a fixed cell, 12 runs (48 atoms, 16 k-points): from 10 s (3 steps) to 3.8 min (spin-polarised, 5 steps) on 16 vCPUs, summing to 18 min.", "Together these used 10 vCPU-hours.", "Its runs, timed or not, include those on the perfect crystal, but not any shared ones behind its elements' energies and its competing phases."]}}